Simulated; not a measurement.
{"series": "Binding of CHN₄⁻, to give M(III) with 1 × tetrazolate, at a net charge of +2", "what_changes": "the element M", "about": "These values are gathered from the members' own records, and the series may have further members that aren't given here. A pair of members is compared in the methods that have both. The methods disagree on it if two put it in opposite orders, each by more than any stated margin, and it's otherwise too close to tell if one is within that margin. Signs are counted likewise. A percentage is null where the mean size is within the margin. Agreement between methods doesn't show that they're right.", "quantities": [{"quantity": "log₁₀ K of binding, with 12 outer waters", "methods_and_checks": ["Single points in def2-TZVPD and SMD water, with any CCSD(T) in a local approximation (DLPNO) and near its basis limit, on B3LYP-D4's structures and vibrations of the lowest forms that a learned potential proposed, at 25 °C. Any CCSD(T) has ωB97M-V's outer waters. All methods share their arrangements, which scatter by about 6 kJ/mol a solute, so small differences between members may be chance. Against 553 binding constants that were measured, or follow from measured constants, ωB97M-V's values with 12 outer waters were 2.5 powers of ten off on average (50% of their mean size), with a mean error of +1.8. The other methods' average misses were: PBE0-D3(BJ) 3.3, r²SCAN-D4 2.9, CCSD(T) 2.5 (on 131). Between like-charged cases that differ only in the ion or the ligand, the 2741 changes were off by 67% of their measured mean size, and 92% of the 1754 of a power of ten or more had the right sign. Within one oxidation state, the 2708 changes were off by 67% of their measured mean size, and 92% of the 1736 of a power of ten or more had the right sign. The check of ωB97M-V, whose marks were 2 powers of ten, 50% and 85%, was missed."], "members": [{"member": "Fe", "note": "[Fe(H₂O)₆]³⁺ + CHN₄⁻ ⇌ [Fe(CH₂N₄)(OH)(H₂O)₄]²⁺ + H₂O.", "ωB97M-V": 3.2, "PBE0-D3(BJ)": 2.3, "r²SCAN-D4": 2.9}, {"member": "Ga", "note": "[Ga(H₂O)₆]³⁺ + CHN₄⁻ ⇌ [Ga(CHN₄)(H₂O)₅]²⁺ + H₂O.", "ωB97M-V": 3.9, "PBE0-D3(BJ)": 3.8, "r²SCAN-D4": 3.4, "CCSD(T)": 4.4}, {"member": "Ru", "note": "[Ru(H₂O)₆]³⁺ + CHN₄⁻ ⇌ [Ru(CH₂N₄)(OH)(H₂O)₄]²⁺ + H₂O. Its record lists a doubt.", "ωB97M-V": 10.2, "PBE0-D3(BJ)": 11.7, "r²SCAN-D4": 14.1}, {"member": "In", "note": "[In(H₂O)₆]³⁺ + CHN₄⁻ ⇌ [In(CHN₄)(H₂O)₅]²⁺ + H₂O.", "ωB97M-V": 5.4, "PBE0-D3(BJ)": 4.4, "r²SCAN-D4": 4.7, "CCSD(T)": 5.7}], "agreement": {"margin": 0.5, "all methods": {"on_each_member's_sign": {"agree": 4, "disagree": 0}, "on_each_pair's_order": {"agree": 5, "disagree": 0, "too_close_to_tell": 1}}, "PBE0-D3(BJ) against ωB97M-V": {"on_each_member's_sign": {"agree": 4, "disagree": 0}, "on_each_pair's_order": {"agree": 6, "disagree": 0}, "mean_difference": -0.125, "mean_absolute_difference_as_percent_of_the_mean_size": 15.4, "mean_absolute_difference_in_changes_between_members_as_percent_of_their_mean_size": 36.9}, "r²SCAN-D4 against ωB97M-V": {"on_each_member's_sign": {"agree": 4, "disagree": 0}, "on_each_pair's_order": {"agree": 5, "disagree": 0, "too_close_to_tell": 1}, "mean_difference": 0.6, "mean_absolute_difference_as_percent_of_the_mean_size": 23.8, "mean_absolute_difference_in_changes_between_members_as_percent_of_their_mean_size": 62.2}, "CCSD(T) against ωB97M-V": {"on_each_member's_sign": {"agree": 2, "disagree": 0}, "on_each_pair's_order": {"agree": 1, "disagree": 0}, "mean_difference": 0.4, "mean_absolute_difference_as_percent_of_the_mean_size": 8.6, "mean_absolute_difference_in_changes_between_members_as_percent_of_their_mean_size": 13.3}}}, {"quantity": "log₁₀ K of binding, with no outer waters", "methods_and_checks": ["Single points in def2-TZVPD and SMD water, with any CCSD(T) in a local approximation (DLPNO) and near its basis limit, on B3LYP-D4's structures and vibrations of the lowest forms that a learned potential proposed, at 25 °C. Each species' form was chosen by ωB97M-V, allowing for outer waters, and so needn't be its lowest without them, or in another method. Against 553 binding constants that were measured, or follow from measured constants, ωB97M-V's values with no outer waters were 9.3 powers of ten off on average (185% of their mean size), with a mean error of +9.3. The other methods' average misses were: PBE0-D3(BJ) 10.0, r²SCAN-D4 10.1, LC-ωPBE-D3(BJ) 10.4, CCSD(T) 9.1 (on 188). Between like-charged cases that differ only in the ion or the ligand, the 2741 changes were off by 121% of their measured mean size, and 93% of the 1754 of a power of ten or more had the right sign. Within one oxidation state, the 2708 changes were off by 120% of their measured mean size, and 93% of the 1736 of a power of ten or more had the right sign. The check of ωB97M-V, whose marks were 2 powers of ten, 50% and 85%, was missed."], "members": [{"member": "Fe", "note": "[Fe(H₂O)₆]³⁺ + CHN₄⁻ ⇌ [Fe(CH₂N₄)(OH)(H₂O)₄]²⁺ + H₂O.", "ωB97M-V": 13.3, "PBE0-D3(BJ)": 14.5, "r²SCAN-D4": 14.9, "LC-ωPBE-D3(BJ)": 15.7}, {"member": "Ga", "note": "[Ga(H₂O)₆]³⁺ + CHN₄⁻ ⇌ [Ga(CHN₄)(H₂O)₅]²⁺ + H₂O.", "ωB97M-V": 9.4, "PBE0-D3(BJ)": 10.3, "r²SCAN-D4": 9.6, "LC-ωPBE-D3(BJ)": 10.5, "CCSD(T)": 9.9}, {"member": "Ru", "note": "[Ru(H₂O)₆]³⁺ + CHN₄⁻ ⇌ [Ru(CH₂N₄)(OH)(H₂O)₄]²⁺ + H₂O. Its record lists a doubt.", "ωB97M-V": 18.9, "PBE0-D3(BJ)": 21.9, "r²SCAN-D4": 23.8, "LC-ωPBE-D3(BJ)": 20.7}, {"member": "In", "note": "[In(H₂O)₆]³⁺ + CHN₄⁻ ⇌ [In(CHN₄)(H₂O)₅]²⁺ + H₂O.", "ωB97M-V": 8.8, "PBE0-D3(BJ)": 9.7, "r²SCAN-D4": 9.0, "LC-ωPBE-D3(BJ)": 9.7, "CCSD(T)": 9.1}], "agreement": {"margin": 0.5, "all methods": {"on_each_member's_sign": {"agree": 4, "disagree": 0}, "on_each_pair's_order": {"agree": 6, "disagree": 0}}, "PBE0-D3(BJ) against ωB97M-V": {"on_each_member's_sign": {"agree": 4, "disagree": 0}, "on_each_pair's_order": {"agree": 6, "disagree": 0}, "mean_difference": 1.5, "mean_absolute_difference_as_percent_of_the_mean_size": 11.9, "mean_absolute_difference_in_changes_between_members_as_percent_of_their_mean_size": 19.3}, "r²SCAN-D4 against ωB97M-V": {"on_each_member's_sign": {"agree": 4, "disagree": 0}, "on_each_pair's_order": {"agree": 6, "disagree": 0}, "mean_difference": 1.73, "mean_absolute_difference_as_percent_of_the_mean_size": 13.7, "mean_absolute_difference_in_changes_between_members_as_percent_of_their_mean_size": 45.3}, "LC-ωPBE-D3(BJ) against ωB97M-V": {"on_each_member's_sign": {"agree": 4, "disagree": 0}, "on_each_pair's_order": {"agree": 6, "disagree": 0}, "mean_difference": 1.55, "mean_absolute_difference_as_percent_of_the_mean_size": 12.3, "mean_absolute_difference_in_changes_between_members_as_percent_of_their_mean_size": 15.2}, "CCSD(T) against ωB97M-V": {"on_each_member's_sign": {"agree": 2, "disagree": 0}, "on_each_pair's_order": {"agree": 1, "disagree": 0}, "mean_difference": 0.4, "mean_absolute_difference_as_percent_of_the_mean_size": 4.4, "mean_absolute_difference_in_changes_between_members_as_percent_of_their_mean_size": 33.3}}}, {"quantity": "the product's shortest bond from the centre to that ligand, in Å", "methods_and_checks": ["B3LYP-D4 in C-PCM water, with no outer waters. Each species' form was chosen by ωB97M-V, allowing for outer waters, and so needn't be its lowest without them, or in another method."], "members": [{"member": "Fe", "note": "In [Fe(CH₂N₄)(OH)(H₂O)₄]²⁺.", "B3LYP-D4": 2.141}, {"member": "Ga", "note": "In [Ga(CHN₄)(H₂O)₅]²⁺.", "B3LYP-D4": 1.983}, {"member": "Ru", "note": "In [Ru(CH₂N₄)(OH)(H₂O)₄]²⁺.", "B3LYP-D4": 2.015}, {"member": "In", "note": "In [In(CHN₄)(H₂O)₅]²⁺.", "B3LYP-D4": 2.168}]}]}